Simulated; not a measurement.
{"formula": "Ba4AuZn", "space_group": "P4/mmm", "property": "Bader charges", "method": {"name": "r²SCAN+rVV10, with Bader's analysis of the density", "program": "our DFT code", "known_error": "In our tests on over 100 crystals, our DFT code's and VASP's mean charges of an element differed by 0.01 e in the median, and by about 0.3 e at most, in perchlorates, where our DFT code's match a calculation with all the electrons."}, "notes": ["Sites are numbered by element in the order of the structure's list, and are given only where an element's atoms differ by 0.05 e or more.", "A Bader charge is not an oxidation state: in a salt it's usually smaller, and in an alloy it also counts how the atoms share the space.", "Our own script averages the atoms' charges, and gives any maximum of the density on a bond between two like atoms of a non-metal or metalloid to those atoms.", "The values leave out spin–orbit coupling."], "caution": "Some of these results are doubtful; see the notes after them.", "structure": {"cell": {"a": 4.056, "c": 15.2}, "sites": [["Ba", "2g", 0, 0, 0.3735], ["Ba", "2h", 0.5, 0.5, 0.1223], ["Au", "1a", 0, 0, 0], ["Zn", "1d", 0.5, 0.5, 0.5]], "relaxed_in": "r²SCAN+rVV10", "starting_structure": "a calculated one from the Alexandria database"}, "values": {"mean_charges_e": null}, "ground_state": {"method": "r²SCAN+rVV10", "program": "our DFT code", "energy_above_hull_meV_per_atom": 2, "magnetic_order": "ferromagnetic", "kind_of_order_is_decided_in_this_method": false}, "notes_on_the_results": {"notes": ["A run for this analysis departs from the ground state's: a moment differs by 0.63 μB. So one of the two isn't converged, or they are in different states. For that reason its figures, which follow, don't count as the crystal's values.", "Bader charges, in e, as each element's mean: Ba +0.78, Au −1.66 and Zn −1.46.", "Where an element's atoms differ, their charges by site are: Ba1 +0.71 and Ba2 +0.85.", "The atoms' regions have mean volumes, in Å³, of: Ba 41.0, Au 43.6 and Zn 42.6.", "The remaining notes are on the crystal's structure and ground state.", "The magnetic order is undecided, since no order with opposed spins was tried. DFT often gives a metal weak moments that the real one lacks, so this one's may not be real."]}, "run_times": {"this_property": ["Our DFT code, r²SCAN+rVV10 single point with Bader charges, 2 runs (6 atoms, 392 k-points, spin-polarised): 50 to 63 s each on 16 vCPUs (AMD EPYC)."]}}